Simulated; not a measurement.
{"formula": "Rb2KIrF6", "space_group": "C2/m", "property": "relaxed structure and formation energy", "method": {"name": "r²SCAN", "program": "our DFT code", "known_error": "On oxides and halides in our tests, it missed measured formation enthalpies by 0.07 eV per atom and volumes by 1% on average. Its competing phases and elements may have used any of our builds. Put on one zero, their energies agreed within 0.13 meV per atom in nine of ten, but about one magnetic run in fifty ended in another state."}, "notes": ["The values with spin–orbit coupling rest on a further run, with no atom moved. All the others leave it out. In our tests on six compounds, our DFT code and VASP differed by 0.01 eV per atom on average in the coupling's effect on the formation energy.", "The hull is built from a list of measured and predicted phases of these elements, in the same method. Most of those were relaxed by a learned potential and then loosely by DFT, which in a few left the potential's cell as it was.", "In our tests the cohesive energies of 22 transition metals missed by 0.4 eV per atom on average, and a compound carries its elements' errors in proportion.", "A label such as F1 counts that element's sites, in the structure's order.", "The formation energy is relative to bcc Rb, bcc K, fcc Ir and F₂ molecules.", "In our tests on compounds of Rh, Ir, Pd, Pt or Au with oxygen or a halogen, the gap in r²SCAN was typically 30 to 50% narrower than HSE06's, which may itself be too wide.", "With spin–orbit coupling a gap in r²SCAN is usually too narrow, so it needn't be nearer the real one than the gap without."], "values": {"formation_energy_eV_per_atom": -2.521, "energy_above_hull_meV_per_atom": 0, "cohesive_energy_eV_per_atom": 4.0, "band_gap_eV": 3.13, "gap_is_direct": true, "least_direct_gap_eV": 3.13, "density_g_per_cm3": 4.81, "volume_Å3_per_atom": 17.82, "magnetic_order": "none", "formation_energy_with_spin_orbit_eV_per_atom": -2.532, "band_gap_with_spin_orbit_eV": 2.81, "least_direct_gap_with_spin_orbit_eV": 2.81, "dimensions_of_bonding": 3, "is_polar": false, "nearest_neighbours_Å": {"Ir–F": 2.02, "K–F": 2.51, "Rb–F": 2.86}, "neighbours": {"Rb": "11 F at 2.86 to 3.53 Å [1 more F at 3.63 Å]", "K": "6 F (4 at 2.51 and 2 at 2.52 Å) [KF₆ octahedron, angles 85 to 95°]", "Ir": "6 F at 2.02 Å [IrF₆ octahedron]", "F1": "1 Ir at 2.02 Å, 1 K at 2.52 Å and 3 Rb (1 at 2.86 and 2 at 3.14 Å)", "F2": "1 Ir at 2.02 Å, 1 K at 2.51 Å and 4 Rb at 2.90 to 3.53 Å"}, "shortest_distances_of_other_pairs_Å": {"Rb–Ir": 3.78, "Rb–K": 3.85}, "lowest_mixture_of_other_formulas": [{"formula": "Rb2IrF6", "space_group": "P-3m1", "share_of_atoms": 0.675, "formation_energy_eV_per_atom": -2.434, "structure_is_from": "the Materials Project"}, {"formula": "KF", "space_group": "Fm-3m", "share_of_atoms": 0.2, "formation_energy_eV_per_atom": -2.929, "structure_is_from": "the Materials Project"}, {"formula": "RbF", "space_group": "Fm-3m", "share_of_atoms": 0.1, "formation_energy_eV_per_atom": -2.87, "structure_is_from": "the Materials Project"}, {"formula": "Ir", "share_of_atoms": 0.025}], "energy_above_that_mixture_meV_per_atom": -5}, "structure": {"cell": {"a": 10.83, "b": 6.196, "c": 6.465, "beta": 124.76}, "sites": [["Rb", "4i", 0.2436, 0, 0.7399], ["K", "2a", 0, 0, 0], ["Ir", "2d", 0, 0.5, 0.5], ["F", "4i", 0.2801, 0, 0.2148], ["F", "8j", 0.0357, 0.2729, 0.3165]], "relaxed_in": "r²SCAN", "before_relaxation": {"source": "a calculated one from the Open Quantum Materials Database", "space_group": "P-1", "cell": {"a": 6.107, "b": 6.124, "c": 6.224, "alpha": 89.74, "beta": 61.45, "gamma": 60.3}, "sites": [["Rb", "2i", 0.4995, 0.7475, 0.2564], ["K", "1a", 0, 0, 0], ["Ir", "1g", 0, 0.5, 0.5], ["F", "2i", 0.01, 0.7721, 0.6697], ["F", "2i", 0.058, 0.6443, 0.199], ["F", "2i", 0.4528, 0.2428, 0.3078]]}}, "notes_on_the_results": {"notes": ["DFT reaches this structure both by itself and after a learned potential has taken the relaxation's first steps. No distortion of lower symmetry was looked for, except any that an order of spins or orbitals brings, so the crystal may be unstable against one.", "The crystal's relaxation began in space group P-1 with 10 atoms in the primitive cell, and ended within 0.03 Å of the higher symmetry of space group C2/m.", "Another structure of this formula, one built by analogy with a form of Rb₂KGaF₆, in space group I4/m, lies 4 meV per atom below the crystal, which counts as a tie, and its volume is about 2% smaller.", "No moments survive from a start with parallel spins.", "The band gap is direct, at the zone-boundary point k = (0.5, 0.5, −0.5). Here k is in the reciprocal axes of the conventional cell."]}, "run_times": {"relaxation_and_ground_state": ["The learned potential PET-MAD, first guess at the structure, which DFT may not use (10 atoms): 10 s on 4 vCPUs (Intel Xeon).", "Our DFT code, r²SCAN single point, 3 runs (10 atoms): from 9 s (48 k-points) to 13 s (60 k-points, spin-polarised) on 4 vCPUs (AMD EPYC), summing to 33 s.", "Our DFT code, r²SCAN relaxation, 3 runs (10 atoms): from 10 s (6×6×6 k-mesh, 2 steps) to 13 s (48 k-points, 9 steps) on 16 vCPUs (AMD EPYC), summing to 35 s.", "Our DFT code, r²SCAN single point with band energies (10 atoms, 60 k-points, bands at 228 k-points): 8 s on 16 vCPUs (AMD EPYC).", "Our DFT code, r²SCAN single point with band energies (10 atoms, 60 k-points, bands at 81 k-points): 16 s on 4 vCPUs (AMD EPYC).", "Our DFT code, r²SCAN+SOC single point with band energies, 2 runs (10 atoms, 48 k-points): 6 s (bands at 11 k-points) and 8 s (with a search for the band edges over many further k-points) on 16 vCPUs (AMD EPYC).", "Together these used 19 vCPU-minutes."]}}